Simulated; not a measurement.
{"formula": "Y8BSe3S4", "space_group": "R-3m", "property": "relaxed structure and formation energy", "method": {"name": "r²SCAN", "program": "dft", "known_error": "On compounds other than oxides and halides in our tests, it missed measured formation enthalpies by 0.06 eV per atom and volumes by 1.6% on average. Its competing phases and elements may have used any of our builds. Put on one zero, their energies agreed within 0.13 meV per atom in nine of ten, but about one magnetic run in fifty ended in another state."}, "notes": ["A learned potential took the relaxation's first steps, and DFT finished it. No distortion of lower symmetry was looked for, except any that an order of spins or orbitals brings, so the crystal may be unstable against one.", "The hull is built from a list of measured and predicted phases of these elements, in the same method. Most of those were relaxed by a learned potential and then loosely by DFT, which in a few left the potential's cell as it was.", "In our tests the cohesive energies of 22 transition metals missed by 0.4 eV per atom on average, and a compound carries its elements' errors in proportion.", "The states at the Fermi level are averaged over about 0.1 eV.", "A label such as Y1 counts that element's sites, in the structure's order.", "Our list of phases has no other structure of this formula, so none was compared."], "values": {"formation_energy_eV_per_atom": -2.0, "energy_above_hull_meV_per_atom": 22, "cohesive_energy_eV_per_atom": 5.66, "band_gap_eV": 0.0, "states_at_fermi_level_per_eV_per_atom": 0.27, "unenhanced_sommerfeld_coefficient_mJ_per_K2_per_mol_of_atoms": 0.63, "density_g_per_cm3": 5.09, "volume_Å3_per_atom": 22.17, "magnetic_order": "none", "dimensions_of_bonding": 3, "is_polar": false, "nearest_neighbours_Å": {"Y–B": 2.61, "Y–S": 2.74, "Y–Se": 2.87}, "neighbours": {"Y1": "3 S at 2.74 Å and 3 Se at 2.88 Å [YS₃Se₃ octahedron]", "Y2": "1 B at 2.61 Å, 3 S (2 at 2.77 and 1 at 3.01 Å), 2 Se at 2.87 Å and 2 Y at 3.64 Å [YBS₃Se₂ octahedron, angles 85 to 95°]", "B": "6 Y at 2.61 Å", "Se": "6 Y (4 at 2.87 and 2 at 2.88 Å)", "S1": "6 Y at 3.01 Å", "S2": "6 Y (2 at 2.74 and 4 at 2.77 Å)"}, "lowest_mixture_of_other_formulas": [{"formula": "Y8BSe4S3", "space_group": "R-3m", "share_of_atoms": 0.714, "formation_energy_eV_per_atom": -1.994, "structure_is_from": "Alexandria"}, {"formula": "Y6BS5", "space_group": "C2/m", "share_of_atoms": 0.214, "formation_energy_eV_per_atom": -2.049, "structure_is_from": "Alexandria"}, {"formula": "Y4SeS3", "space_group": "P6_3/mmc", "share_of_atoms": 0.071, "formation_energy_eV_per_atom": -2.21, "structure_is_from": "Alexandria"}], "energy_above_that_mixture_meV_per_atom": 22}, "structure": {"cell": {"a": 7.976, "c": 19.314}, "sites": [["Y", "6c", 0, 0, 0.2436], ["Y", "18h", 0.152, 0.848, 0.0805], ["B", "3a", 0, 0, 0], ["Se", "9e", 0.5, 0, 0], ["S", "3b", 0, 0, 0.5], ["S", "9d", 0.5, 0, 0.5]], "relaxed_in": "r²SCAN", "before_relaxation": {"source": "a calculated one from the Alexandria database", "space_group": "R-3m", "cell": {"a": 8, "c": 19.343}, "sites": [["Y", "6c", 0, 0, 0.2434], ["Y", "18h", 0.152, 0.848, 0.0806], ["B", "3a", 0, 0, 0], ["Se", "9e", 0.5, 0, 0], ["S", "3b", 0, 0, 0.5], ["S", "9d", 0.5, 0, 0.5]]}}, "notes_on_the_results": {"notes": ["Through its 3 Se and 3 S, Y1 shares edges with 12 Y, and corners with 6 Y (Y–S/Se–Y 180°). Through its 2 Se and 3 S, Y2 shares edges with 8 Y, and corners with 9 Y (Y–S/Se–Y 82 to 180°). That count leaves out B.", "The formation energy is relative to hcp Y (ferromagnetic in r²SCAN, unlike the real metal; the moments lower that metal by about 40 meV per Y atom), α-rhombohedral B, trigonal Se and orthorhombic S₈.", "No lower state came from starting with parallel spins."]}, "run_times": {"relaxation_and_ground_state": ["The learned potential PET-MAD, first guess at the structure, which DFT may not use (16 atoms): 16 s on 4 vCPUs (AMD EPYC).", "r²SCAN single point, 4 runs (16 atoms): from 12 s (98 k-points, light settings) to 27 s (98 k-points, spin-polarised, light settings) on 4 vCPUs (AMD EPYC), summing to 77 s.", "r²SCAN single point (16 atoms, 676 k-points): 18 s on 16 vCPUs (AMD EPYC).", "r²SCAN relaxation (16 atoms, 5×5×5 k-mesh, 4 steps): 10 s on 16 vCPUs (AMD EPYC).", "r²SCAN single point with band energies (16 atoms, 5×5×5 k-mesh, bands at 91 k-points): 17 s on 16 vCPUs (AMD EPYC).", "Together these used 18 vCPU-minutes."]}}